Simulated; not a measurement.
{"formula": "KO2", "space_group": "C2/c", "property": "a calculation that gave no result", "of": {"calculation": "magnetocrystalline anisotropy", "settings": {"functional": "r2SCAN", "self-consistent": false}}, "method": {"name": "magnetocrystalline anisotropy, for the crystal as relaxed in r²SCAN", "program": "dft"}, "notes": ["The remaining notes are on the crystal's structure and ground state.", "Where the moments lie on non-metals, the gap in r²SCAN can be far narrower than a hybrid functional's.", "r²SCAN can choose the wrong magnetic order, or give one to a crystal that really has none."], "caution": "The crystal's structure or ground state is in some doubt; see the notes after the results.", "structure": {"cell": {"a": 9.471, "b": 4.127, "c": 7.445, "beta": 127.82}, "sites": [["K", "4c", 0.25, 0.25, 0], ["O", "8f", 0.0472, 0.1367, 0.5442]], "relaxed_in": "r²SCAN", "starting_structure": "a calculated one from the Materials Project"}, "ground_state": {"method": "r²SCAN", "program": "dft", "energy_above_hull_meV_per_atom": 56, "magnetic_order": "antiferromagnetic", "kind_of_order_is_decided_in_this_method": false}, "notes_on_the_results": {"notes": ["The anisotropy is not settled, since second variation couldn't be solved, and self-consistent runs alone aren't made for an order of so low a symmetry. The finest k-mesh has 48 points, with a smearing of 0.05 eV.", "The remaining notes are on the crystal's structure and ground state.", "The crystal lies 56 meV per atom above another structure of this formula, one built by analogy with a form of NaO₂, in space group Immm.", "Another structure of this formula, a measured one (COD 2310803) in space group I4/mmm, lies 43 meV per atom below the crystal.", "The magnetic order is undecided, since the lowest states are too close to rank with confidence.", "The gap depends on the order: in r²SCAN and on the same k-points, another state, with a net moment of 1.0 μB per formula unit, has a gap that is 0.27 eV narrower."]}, "run_times": {"this_calculation": ["r²SCAN single point with force-theorem magnetic anisotropy, stopped by an error (12 atoms, 48 k-points, spin-polarised): 19 s on 16 vCPUs (AMD EPYC).", "r²SCAN single point (12 atoms, 48 k-points, spin-polarised): 9 s on 4 vCPUs (AMD EPYC).", "pymatgen, Ewald sums of magnetic dipoles: 1 s on 4 vCPUs (AMD EPYC).", "Together these used 5.7 vCPU-minutes."]}}